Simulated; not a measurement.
{"formula": "Hf2Zn", "space_group": "I4/mmm", "property": "vacancy", "of": {"defect": "Hf vacancy", "ends_as": "Zn on Hf's site beside a vacancy of Zn", "charge": 0}, "method": {"name": "r²SCAN supercell, relaxed in a fixed cell", "program": "dft", "known_error": "In 25 pure metals the vacancy's energy was 0.3 eV from the measured one on average and up to 1.1 eV off; no alloy or metallic compound was checked, and of magnetic compounds only two oxides, whose O vacancies were 0.3 and 0.9 eV too high."}, "notes": ["It is in a supercell of 54 atoms that repeats every 9.7 Å.", "Its cell was run without spin, so no moment was looked for.", "In the compound the chemical potential of Hf is at most its element's, and wherever it is lower, the vacancy costs less by as much.", "The values leave out spin–orbit coupling."], "caution": "Some of these results are doubtful; see the notes after them.", "values": {"formation_energy_with_its_atom_put_in_its_element_eV": 2.28, "the_same_with_no_atom_moved_eV": 3.11, "element_as": "hcp Hf (space group P6_3/mmc)", "change_of_net_moment_muB": null}, "structure": {"cell": {"a": 3.234, "c": 11.2}, "sites": [["Hf", "4e", 0, 0, 0.3416], ["Zn", "2a", 0, 0, 0]], "relaxed_in": "r²SCAN", "starting_structure": "a calculated one from the Materials Project"}, "ground_state": {"method": "r²SCAN", "program": "dft", "energy_above_hull_meV_per_atom": 0, "magnetic_order": "none"}, "notes_on_the_results": {"notes": ["The energy with no atom moved is rough, since it adds the gain by relaxing as found on the relaxation's coarser k-points.", "Relaxing moves the nearest atoms: 4 Zn by 0.08 to 2.74 Å inwards; 8 Hf by 0.03 Å inwards on average. One Zn atom moves into the empty site and leaves its own, so the defect is an antisite beside a vacancy of Zn. The distances that shorten by 0.4 Å or more, to under 3.6 Å, are 2 Hf–Zn from 5.01 to 2.94 Å, 1 Hf–Zn from 3.83 to 2.96 Å, 1 Hf–Zn from 5.96 to 2.97 Å, 2 Hf–Zn from 5.41 to 3.23 Å and 1 Zn–Zn from 4.57 to 2.82 Å.", "The final run's finer k-points raised the vacancy's energy by 0.12 eV, which is included. A learned potential (PET-OMat) gave DFT its first guess. It also pushed the atoms around this vacancy to look for other minima, and the lowest that it reached in that way led DFT to the form that counts. Such a search can miss a still lower one. Also relaxed: the same site from its first guess, 0.66 eV higher (its largest move is Zn's 0.25 Å). That comparison is only on the relaxation's coarser k-points."]}, "run_times": {"this_property": ["The learned potential PET-OMat, relaxations of a supercell with a vacancy (53 atoms, 1 defect position): 26 s on 16 vCPUs (AMD EPYC).", "r²SCAN relaxation in a fixed cell, 3 runs (3×3×3 k-mesh): from 56 s to 2.0 min (both of those: 53 atoms, 5 steps) on 16 vCPUs (AMD EPYC), summing to 4.5 min.", "r²SCAN single point, 2 runs (3 atoms): 8 s (486 k-points) and 15 s (2,700 k-points) on 4 vCPUs (AMD EPYC).", "r²SCAN single point, 2 runs (53 atoms): 36 s (3×3×3 k-mesh) and 5.2 min (150 k-points) on 16 vCPUs (AMD EPYC).", "Together these used 2.9 vCPU-hours.", "Its runs, timed or not, include those on the perfect crystal, but not any shared ones behind its element's energy."]}}